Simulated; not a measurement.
{"formula": "BaInTaO5", "space_group": "C2/c", "property": "Seebeck coefficient against doping and temperature", "of": {"carriers": "holes"}, "method": {"name": "Boltzmann equation at a constant relaxation time, on r²SCAN's bands with spin–orbit coupling", "program": "The DFT code and BoltzTraP2 26.3.1", "known_error": "In our only tests with gaps over 1 eV in r²SCAN, on three oxides and TiCoSb, whose gaps reach 2.2 eV, it fell short of all 14 measured coefficients, typically by a third."}, "notes": ["BoltzTraP2 interpolated the bands from 190 k-points that symmetry leaves distinct, and misses further points near the edges by about 1 meV.", "Each mass is that of one parabolic band with as many holes and the same conductivity or Seebeck coefficient.", "The values without an axis are for grains of all orientations side by side. In so low a symmetry the axes are the conductivity's principal ones, which are found anew at each doping and temperature.", "While one sign of carrier conducts, the coefficient depends on how the relaxation time changes with energy, and not on its length. The second set of values has scattering in proportion to the density of states, which in doped crystals missed measurements by more, nearly always falling short, and sometimes had the wrong sign.", "Doping only moves the Fermi level in the static crystal's bands, which is crude at 10²¹ per cm³. Phonon drag and polarons are left out, and whether the crystal can be so doped or so heated isn't calculated.", "The remaining notes are on the crystal's structure and ground state.", "In a wide-gap oxide of Ti, V, Nb, Ta, Mo or W, the gap in r²SCAN is typically 0 to 15% below the measured edge of absorption, by our tests."], "caution": "Some of these results are doubtful; see the notes after them.", "values": {"net_doping_per_cm3": [1e+18, 1e+19, 1e+20, 1e+21], "seebeck_coefficient_microvolt_per_K": {"300 K": [700, 502, 304, 114], "600 K": [760, 561, 363, 166], "900 K": [793, 595, 396, 198]}, "seebeck_coefficient_with_scattering_by_density_of_states_microvolt_per_K": {"300 K": [673, 474, 277, 83], "600 K": [732, 534, 336, 140], "900 K": [771, 573, 374, 179]}, "seebeck_coefficient_by_axis_microvolt_per_K": {"best conducting": {"300 K": [697, 499, 301, 112], "600 K": [761, 563, 365, 170], "900 K": [797, 598, 400, 203]}, "second": {"300 K": [698, 499, 300, 129], "600 K": [773, 575, 376, 177], "900 K": [801, 603, 404, 203]}, "third": {"300 K": [712, 514, 317, 100], "600 K": [737, 539, 340, 136], "900 K": [767, 568, 370, 169]}}, "conductivity_over_relaxation_time_1e18_per_ohm_m_s": {"300 K": [0.0077, 0.077, 0.77, 7.4], "600 K": [0.0065, 0.065, 0.65, 6.0], "900 K": [0.0053, 0.053, 0.52, 4.8]}, "conductivity_over_relaxation_time_by_axis_1e18_per_ohm_m_s": {"best conducting": {"300 K": [0.014, 0.14, 1.4, 13], "600 K": [0.012, 0.12, 1.2, 11], "900 K": [0.0097, 0.097, 0.96, 9.0]}, "second": {"300 K": [0.0045, 0.045, 0.45, 4.7], "600 K": [0.0043, 0.043, 0.43, 4.1], "900 K": [0.0036, 0.036, 0.36, 3.4]}, "third": {"300 K": [0.0045, 0.045, 0.45, 4.3], "600 K": [0.0035, 0.035, 0.34, 3.0], "900 K": [0.0025, 0.025, 0.25, 2.1]}}, "fermi_level_below_the_valence_band_top_eV": {"300 K": [-0.15, -0.09, -0.03, 0.06], "600 K": [-0.35, -0.23, -0.11, 0.02], "900 K": [-0.57, -0.4, -0.22, -0.02]}, "conductivity_mass_in_electron_masses": {"300 K": [3.7, 3.7, 3.7, 3.8], "600 K": [4.3, 4.3, 4.4, 4.7], "900 K": [5.3, 5.3, 5.4, 5.8]}, "seebeck_mass_in_electron_masses": {"300 K": [5.0, 5.0, 4.9, 4.2], "600 K": [3.9, 3.9, 3.9, 3.5], "900 K": [3.4, 3.4, 3.4, 3.2]}, "highest_power_factor_over_relaxation_time_1e10_W_per_m_K2_s": {"300 K": 11, "600 K": 17, "900 K": 19}, "doping_at_that_power_factor_per_cm3": {"300 K": 5e+20, "600 K": 8e+20, "900 K": 1e+21}, "seebeck_coefficient_at_that_power_factor_microvolt_per_K": {"300 K": 165, "600 K": 185, "900 K": 198}, "gap_of_these_bands_eV": 3.23}, "structure": {"cell": {"a": 7.218, "b": 9.798, "c": 7.71, "beta": 113.15}, "sites": [["Ba", "4e", 0, 0.3272, 0.25], ["In", "4e", 0, 0.691, 0.25], ["Ta", "4a", 0, 0, 0], ["O", "4e", 0, 0.0471, 0.25], ["O", "8f", 0.0939, 0.1907, 0.5827], ["O", "8f", 0.2143, 0.4416, 0.9186]], "relaxed_in": "r²SCAN", "starting_structure": "a guess, made by putting other elements into a known structure and scaling its cell"}, "ground_state": {"method": "r²SCAN", "program": "dft", "energy_above_hull_meV_per_atom": 96, "magnetic_order": "none"}, "notes_on_the_results": {"notes": ["The bands have a gap of 3.23 eV, against a gap of 3.23 eV without spin–orbit coupling.", "Within 0.3 eV of their top, the valence bands have maxima at Γ (one valley).", "The highest power factor is sought among the dopings of 10¹⁷ to 10²¹ per cm³ that give the coefficient the carriers' own sign, and leave the Fermi level within 0.5 eV of the gap. At 900 K it is still rising at one of those limits."]}, "run_times": {"this_property": ["r²SCAN+SOC single point with band energies, 3 runs (16 atoms, 45 k-points): from 11 s (bands at 37 k-points) to 38 s (bands at 122 k-points) on 16 vCPUs, summing to 76 s.", "BoltzTraP2, band interpolation and Boltzmann transport (16 atoms, 13 bands, 190 irreducible k-points): 8 s on 4 vCPUs (Intel Xeon).", "BoltzTraP2, band interpolation and search for valleys (16 atoms, 13 bands, 190 irreducible k-points): 3 s on 4 vCPUs (Intel Xeon).", "Together these used 21 vCPU-minutes."]}}